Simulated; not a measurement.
{"formula": "Co(C2H8N2)(C2O4)", "space_group": "P-1", "property": "lattice thermal conductivity", "of": {"temperature_K": 300}, "method": {"name": "the phonons' Boltzmann equation with three-phonon, four-phonon and isotope scattering but none by spins, and wave-like tunnelling between branches, on forces from r²SCAN+rVV10", "program": "The DFT code, phono3py 4.13 and FourPhonon 1.3, with our own scripts for the force constants", "known_error": "In our tests near 300 K, some in PBEsol, crystals that were too anharmonic for this method or had imaginary modes came out at 0.3 to 4 times the measured value."}, "notes": ["The forces are those of the antiferromagnetic state that was calculated, at 0 K. Heat that the spins carry is left out, and so is their scattering of phonons. That scattering would lower the lattice's part, above all where the spins are disordered. In our test at 300 K, MnF₂, MnO and MnTe, and NiO and Fe₂O₃ with a U, came out at 0.7 to 1.4 times their measured conductivities, but Cr₂O₃ at 3.4 times.", "An element's sites are numbered in the order in which the structure lists them.", "Wavevectors q are in the reciprocal axes of the conventional cell.", "The remaining notes are on the crystal's structure and ground state.", "Without a U, the gap in r²SCAN+rVV10 of a compound with moments on an open d shell can be several times too narrow.", "r²SCAN+rVV10 can choose the wrong magnetic order, or give one to a crystal that really has none."], "caution": "Some of these results are doubtful; see the notes after them.", "values": {"conductivity_W_per_m_K": null}, "structure": {"cell": {"a": 5.409, "b": 5.468, "c": 5.745, "alpha": 105.33, "beta": 94.31, "gamma": 101.52}, "sites": [["N", "2i", 0.3023, 0.1369, 0.2997], ["H", "2i", 0.2245, 0.8592, 0.4902], ["H", "2i", 0.2514, 0.2725, 0.4353], ["H", "2i", 0.4218, 0.7884, 0.2599], ["H", "2i", 0.4575, 0.2323, 0.2418], ["Co", "1a", 0, 0, 0], ["C", "2i", 0.0974, 0.493, 0.9083], ["C", "2i", 0.3817, 0.9427, 0.4061], ["O", "2i", 0.1632, 0.6895, 0.8332], ["O", "2i", 0.1752, 0.2869, 0.847]], "relaxed_in": "r²SCAN+rVV10", "starting_structure": "a measured one from the Crystallography Open Database"}, "ground_state": {"method": "r²SCAN+rVV10", "program": "dft", "energy_above_hull_meV_per_atom": 104, "magnetic_order": "antiferromagnetic"}, "notes_on_the_results": {"notes": ["The conductivity isn't settled, since the calculation gives its phonons a mean width of 22.5% of their frequencies, counting none as over 100%, which is too wide for the method, whose limit is 8%. That width may be the method's error, since the crystal has stiff bonds, with phonons up to 3471 cm⁻¹, and where such bonds swing, as in a molecular ion, this method can overstate four-phonon scattering. Without four-phonon scattering, whose calculated rates are unsure once they are so high, the mean width would be 2.5%. The fitted force constants give no imaginary phonon.", "Much of the heat would pass by tunnelling between modes, which this method overestimates in a crystal of weakly bound layers, chains or molecules. The solution itself came to 3.15 W/(m K), as a mean over directions. That and the figures below may be far off, and count as no values. In our tests, crystals that were too anharmonic mostly came out at 0.4 to 0.9 times their measured conductivities, but CuI at 4 times. The force constants were fitted to the forces in 70 randomly displaced supercells, with Born charges found by perturbation theory with PBEsol+U, on the crystal as relaxed in that, with a U of 3.32 eV on Co.", "By direction, the solution came to 3.00 W/(m K) along a, 3.61 along b and 3.31 along c, and its principal values are 2.46, 2.80 and 4.19. The lowest lies 30° from the normal to b and c. The lowest isn't settled, since much of it is tunnelling between modes, which this method overestimates across weakly bound layers or chains.", "The heat capacity is 2.05 MJ/(m³ K). In displacements as large as classical thermal motion's, the cubic forces are 13% of the harmonic ones. The strongest bonds set that figure, which says little of a loosely held atom. Over all the modes, most of which carry little heat, the phonons' widths are on average 22.5% of their frequencies, and would be 2.5% without four-phonon scattering. Four-phonon collisions make 35% of the scattering of those that carry the heat.", "Half of the heat is carried by phonons below 64 cm⁻¹, and nine tenths below 129, in a spectrum that reaches 3471 and whose widest gap runs from 1705 to 3054. Half is carried by free paths of over 14 nm, in modes that hold 0.74% of the heat capacity. Half is carried by phonons that are faster than 4.2 km/s, and half by those that live longer than 3.4 ps. These medians follow whichever modes still carry the heat, so more scattering can raise them.", "By frequency, in steps of 50 cm⁻¹ from zero, the shares of the heat are 33, 51, 7, 1, 1 and 4%, with 2% above 300. By branch, counted from the lowest at each wavevector, the first 6 carry 15, 35, 38, 1, 2 and 1%, and the other 51 together 8%.", "These are the 8 modes with the largest shares of the heat on this mesh of 343 wavevectors, each with its number of equivalent wavevectors, its frequency, speed and lifetime, and their joint share: branch 3 at q = (0, 0, 1/7), ×2, 47 cm⁻¹, 7.1 km/s, 8.6 ps, 6.0%; branch 3 at q = (1/7, 0, 0), ×2, 47 cm⁻¹, 7.1 km/s, 7.0 ps, 5.1%; branch 3 at q = (0, 1/7, 0), ×2, 66 cm⁻¹, 7.3 km/s, 6.4 ps, 4.9%; branch 2 at q = (0, 0, 1/7), ×2, 29 cm⁻¹, 4.6 km/s, 12 ps, 3.3%; branch 2 at q = (0, 1/7, −1/7), ×2, 39 cm⁻¹, 4.5 km/s, 9.4 ps, 2.8%; branch 3 at q = (0, 1/7, −1/7), ×2, 78 cm⁻¹, 7.0 km/s, 3.8 ps, 2.7%; branch 2 at q = (0, 1/7, 0), ×2, 23 cm⁻¹, 2.5 km/s, 22 ps, 2.1%; branch 3 at q = (0, 1/7, 1/7), ×2, 63 cm⁻¹, 6.1 km/s, 4.2 ps, 1.7%. The modes nearest Γ also stand for the longer waves that the mesh misses, so their shares, and those of the lowest frequencies, depend on the mesh. The four-phonon rates are sampled at random, so the lifetime and share of a mode that is scattered mostly that way can be far off.", "It would be 59% higher without four-phonon scattering, the same with one isotope of each element, and the same by relaxation times, which treat every collision as resisting the flow. Tunnelling between modes gives 40% of it, or 1.2 W/(m K), which is left out of the shares of the heat above. Our own correction for the longest sound waves, which phono3py's mesh samples poorly, gives 11% of the conductivity. In grains of 100 nm, whose walls scatter every phonon, it is 2.80 W/(m K), or 89% as much. That includes 1.3 W/(m K) of tunnelling, which was calculated again with the walls' scattering added to the modes' widths. Of the heat in those grains, tunnelling aside, half is carried below 66 cm⁻¹ and nine tenths below 158, and the lowest three branches carry 86%. Tunnelling isn't calculated again for the mean values without four-phonon scattering and with one isotope of each element, but is held at 1.2 W/(m K).", "By the fitted force constants, the lowest optical mode at Γ is 115 cm⁻¹, with 73% of its kinetic energy on O (39% on O1 and 35% on O2) and 13% on N; and the lowest mode of the waves that double the cell, at q = (1/2, 0, 1/2), is 43 cm⁻¹, with 32% of its kinetic energy on Co, 30% on O (15% on O1 and 15% on O2), 22% on C (11% on C1 and 11% on C2) and 13% on N. A mode can be low because its atoms are heavy, so these shares needn't show which atom is held most loosely.", "At 300 K its phonons are strongly damped. Heat then also shifts their frequencies, which is left out, and can change the value by a third or more. The widths and the four-phonon share may be too high, and the conductivity too low, since the crystal has stiff bonds, with phonons up to 3471 cm⁻¹, and where such bonds swing, as in a molecular ion, this method can overstate four-phonon scattering. Hydrogen's zero-point motion is large, and its effect on the force constants is left out. In our test, r²SCAN gave LiH 1.5 times its measured conductivity, and NaH 3 times a pressed pellet's.", "A separate calculation of its harmonic spectrum, by frozen waves, found no imaginary mode at its own wavevectors.", "The remaining notes are on the crystal's structure and ground state.", "The crystal's relaxation began in space group C2/m with 19 atoms in the primitive cell, and didn't keep that symmetry."]}, "run_times": {"this_property": ["Drawing of randomly displaced supercells: 6 s on 4 vCPUs (AMD EPYC).", "r²SCAN+rVV10 single point, 74 runs (spin-polarised): from 42 s (114 atoms, 6 k-points) to 8.0 min (190 atoms, 12 k-points) on 16 vCPUs, summing to 2.1 h.", "PBEsol+U single point, 2 runs (38 atoms, 36 k-points, spin-polarised): 11 to 13 s each on 16 vCPUs (AMD EPYC).", "PBEsol+U search for the lowest filling of the orbitals (38 atoms, 12 k-points, spin-polarised, light settings): 2.6 min on 4 vCPUs (AMD EPYC).", "PBEsol+U relaxation, 2 runs (38 atoms, spin-polarised): 32 s (36 k-points, 13 steps) and 33 s (140 k-points, 2 steps) on 16 vCPUs (AMD EPYC).", "PBEsol+U single point with band energies, 3 runs (38 atoms, 140 k-points, spin-polarised): from 23 s (bands at 30 k-points) to 35 s (bands at 131 k-points) on 16 vCPUs (AMD EPYC), summing to 85 s.", "PBEsol+U DFPT permittivity and Born charges with their ground state (38 atoms, 48 k-points, further k-points of its own for the field's response, spin-polarised): 2.1 min on 16 vCPUs (AMD EPYC).", "phono3py and FourPhonon, phonon Boltzmann transport with three-phonon scattering and randomly sampled four-phonon processes, after a fit of force constants to given forces (19 atoms, 343 three-phonon q-points): 8.7 min on 16 vCPUs (AMD EPYC).", "Together these used 37 vCPU-hours."]}}